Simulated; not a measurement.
{"formula": "NaLiSnBr4", "space_group": "Imma", "property": "orbital make-up of the electronic states", "method": {"name": "r²SCAN+rVV10, with Löwdin's projections of the states", "program": "our DFT code", "known_error": "In our tests on 61 crystals, our DFT code and VASP agreed within 0.05 eV on a centre and 1 point on a share nine times in ten, but another choice of orbitals often changes a share by 10 to 60% of itself, and typically moves a centre by 0.1 eV, or by 0.3 for an early metal's d and 0.7 for a metal's p."}, "notes": ["Our DFT code projects the states on free atoms' orbitals, made orthogonal by Löwdin's method, and our own script averages over energy, so counts and shares are approximate.", "A shell's centre is the mean energy of the middle 80% of its filled states, over all its element's atoms, and its marks are the means around their 10% and 90% points. Its count includes its share of the bonds, so a formally empty shell has one too.", "Energies are from the valence-band top, and states are counted down to −17 eV. A shell may have gaps between its marks, so its centre is a mean and needn't be a level. Weight in a distant band can pull a mark far out, and the centre too.", "The shares of the highest filled and the lowest empty state are means over any states that are degenerate with them. Those within 0.3 eV can differ, since a flatter band nearby can outweigh that state.", "The rest of the states lies in shells that aren't named, such as most elements' outer s, or in no orbital, as between the atoms. Most metals' empty p shells aren't projected on, so their neighbours' counts and shares take in part of that weight.", "These states are calculated without spin–orbit coupling, which would split Br 4p and Sn 5p.", "The remaining notes are on the crystal's structure and ground state.", "The gap of a halide in r²SCAN+rVV10 is typically 25 to 35% too narrow, by our tests."], "values": {"filled_shells": {"Sn 5s": {"electrons_per_atom": 2.0, "centre_eV": -4.99, "lower_mark_eV": -6.9, "upper_mark_eV": -0.2}, "Sn 5p": {"electrons_per_atom": 1.4, "centre_eV": null, "lower_mark_eV": null, "upper_mark_eV": -2.5}, "Br 4p": {"electrons_per_atom": 5.5, "centre_eV": -2.34, "lower_mark_eV": -3.6, "upper_mark_eV": -1.2}}, "shares_within_0.3_eV_of_the_valence_band_top_percent": {"Br 4p": 70, "Sn 5s": 28, "the rest": 2}, "shares_within_0.3_eV_of_the_conduction_band_bottom_percent": {"Sn 5p": 69, "Br 4p": 13, "the rest": 18}, "shares_of_the_highest_filled_state_percent": {"Br 4p": 72, "Sn 5s": 27, "the rest": 1}, "shares_of_the_lowest_empty_state_percent": {"Sn 5p": 72, "Br 4p": 8, "the rest": 20}}, "structure": {"cell": {"a": 8.241, "b": 8.453, "c": 11.825}, "sites": [["Na", "4c", 0.25, 0.25, 0.25], ["Li", "4e", 0, 0.25, 0.6406], ["Sn", "4a", 0, 0, 0], ["Br", "8h", 0, 0.0056, 0.2496], ["Br", "8i", 0.2428, 0.25, 0.4998]], "relaxed_in": "r²SCAN+rVV10", "starting_structure": "a calculated one from the Alexandria database"}, "ground_state": {"method": "r²SCAN+rVV10", "program": "our DFT code", "energy_above_hull_meV_per_atom": 37, "magnetic_order": "none"}, "notes_on_the_results": {"notes": ["Part of Sn 5p lies far down, among the s bands, which pull its lower mark down to −13.9 eV, and can pull its centre too, which comes out at −4.27 eV, so neither is given as a value."]}, "run_times": {"this_property": ["Our DFT code, r²SCAN+rVV10 single point with density of states (14 atoms, 4×4×4 k-mesh, 8×8×8 k-mesh for the density of states): 45 s on 16 vCPUs (Intel Xeon)."]}}